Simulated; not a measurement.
{"formula": "Sr2SnO4", "space_group": "Cmce", "property": "point defect", "of": {"defect": "Gd on Sr's site"}, "method": {"name": "HSE06 supercell at one k-point, with the atoms held where r²SCAN left them after a search in PBEsol, and corrected for its size, with the 4f electrons of Gd held in the core, as many as Gd³⁺ has", "program": "VASP 6.6.1, with our DFT code for the band gap and the permittivities, and pydefect 0.10.1 for the correction", "known_error": "This sort of defect wasn't checked systematically, but donors' levels deeper than 0.1 eV were 0.3 eV from measured ones on average, and anion vacancies' 0.5 eV; any level at which the 4f shell of Gd gains or loses an electron is missing, and so is any charge that needs one."}, "notes": ["Charges from +1 to −1 were calculated, in a supercell of 84 atoms whose images lie 11.6 Å apart. There, at one mean-value k-point, away from Γ, VASP relaxed nine defect structures with PBEsol, and then, with r²SCAN, the best at each charge that the defect held. A relaxation stops, often at its first step in the second functional, once it is predicted to gain under 4 meV more in the first or 8 meV in the second, and that gain is counted. One that runs out of steps may have up to 50 meV left. The size correction (after Kumagai and Oba) uses a static permittivity of 11 to 28 by axis.", "VASP then ran HSE06 on three of the defect's structures and on the perfect cell, with the atoms held. Those are the states that were stable in r²SCAN or might become so, and the hybrid hasn't tested any other charge. The valence-band top is the perfect cell's highest level, moved by r²SCAN's step from its k-point to the true top, and the gap of 4.6 eV is HSE06's by our DFT code. These values leave out spin–orbit coupling, which hardly changes the ground state's gap.", "This Gd has its usual valence at a charge of +1, so at −1 the last electrons may be trapped on the host's atoms beside it. Only the nearest neighbours are listed, so longer bonds may be left out.", "The remaining notes are on the crystal's structure and ground state.", "The gap in r²SCAN is typically 20 to 30% too narrow, by our tests."], "caution": "Some of these results are doubtful; see the notes after them.", "structure": {"cell": {"a": 5.719, "b": 12.534, "c": 5.806}, "sites": [["Sr", "8f", 0, 0.1469, 0.4873], ["Sn", "4a", 0, 0, 0], ["O", "8e", 0.25, 0.4834, 0.25], ["O", "8f", 0, 0.1628, 0.0466]], "relaxed_in": "r²SCAN", "starting_structure": "a calculated one from the Materials Project"}, "values": {"host_band_gap_eV": 4.61, "stable_charges": [1, -1], "further_charges_may_be_stable": true, "transition_levels": [{"charges": "+1/-1", "above_valence_band_eV": 4.55, "below_conduction_band_eV": 0.05}]}, "ground_state": {"method": "r²SCAN", "program": "our DFT code", "energy_above_hull_meV_per_atom": 0, "magnetic_order": "none"}, "notes_on_the_results": {"notes": ["As the Fermi level rises through the gap, the defect's charge goes from +1 to −1. (+1/−1) lies 4.55 eV above the valence-band top and 0.05 eV below the conduction-band bottom. It takes more than one electron at once, but there the charge 0 lies 0.03 eV higher by a hydrogen-like estimate, so near that a negative U isn't shown.", "Counting from the valence-band top, the study from r²SCAN's energies, in the same gap, has (+1/0) shallow, about 0.02 eV from the conduction-band bottom by a hydrogen-like model.", "At a charge of +1, it has 8 O at 2.22 to 2.90 Å, where Sr had 8 O at 2.41 to 2.87 Å. At a charge of −1, it has 7 O at 2.03 to 2.86 Å, where Sr had 8 O at 2.41 to 2.87 Å (of which 1 O is now 3.22 Å away), and lies 0.3 Å off the site, and 2 O atoms have moved 0.8 to 0.9 Å off their sites.", "In HSE06 some of the charge is in a band at a charge of 0, so that state is left out.", "The 4f electrons of Gd are held in the core, so any band edge, level or trapping that they would bring is left out. At a charge of −1 the extra electrons spread widely from each of the search's usual starting structures that settled in PBEsol, whose conduction band lies too low. So four distorted starting structures were relaxed again at a k-point where that band lies 0.44 eV higher. The lowest structure that kept those electrons localised was relaxed in r²SCAN at the usual k-point, and kept them there too.", "A charge of 0 came out stable in r²SCAN, and here its energy is only an estimate, so the level that skips it may be false.", "The level (+1/−1) lies so near the conduction-band bottom that the charge −1 may not be stable. HSE06 often makes so wide a gap too narrow, by a few tenths of an eV or, in the widest, by over 2 eV, so levels may lie further from one edge or both than is given, and one just inside the true gap may be missed.", "Another form of this crystal is 1 meV per atom lower, so this one may be unstable to a distortion that this supercell can't hold."]}, "run_times": {"this_property": ["Our DFT code, r²SCAN single point (14 atoms, 48 k-points): 7 s on 4 vCPUs (AMD EPYC).", "Our DFT code, HSE06 single point with band energies (14 atoms, 36 k-points, bands at 1 k-point): 25 s on 16 vCPUs (AMD EPYC).", "Our DFT code, r²SCAN single point with band energies (14 atoms, 90 k-points, bands at 4 k-points): 12 s on 4 vCPUs (AMD EPYC).", "Our DFT code, r²SCAN DFPT Γ-point phonons, permittivity and Born charges with their ground state (14 atoms, 48 k-points, further k-points of its own for the field's response): 28 s on 16 vCPUs (AMD EPYC).", "pydefect, finite-size charge corrections, 16 runs: 2 to 4 s each on 4 vCPUs, summing to 47 s.", "Its runs, timed or not, include those on the perfect crystal, and the semilocal search for the defect's structures."]}}